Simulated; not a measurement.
{"formula": "HoNiGa2", "space_group": "Cmcm", "property": "plasma frequency and Fermi velocity", "method": {"name": "r²SCAN", "program": "Our DFT code and BoltzTraP2 26.3.1", "known_error": "In our tests on 28 metals, its plasma frequencies missed the measured ones by 13% in the median and were mostly too high, most of all in the magnets Fe and FeSn, at 1.7 and 2.6 times the measured."}, "notes": ["BoltzTraP2 interpolated the bands from 684 irreducible k-points. The sums over the Fermi surface are at 300 K, without spin–orbit coupling. The plasma frequency is Drude's, unscreened. All electrons are taken to have one mean free path λ, which isn't calculated. Correlations that make electrons heavier are left out.", "The remaining notes are on the crystal's structure and ground state.", "Ho is calculated as trivalent, with its 4f electrons held in the core, so their moment and levels are left out. Its PAW file is pslibrary's, regenerated with an added f projector that was set by agreement with VASP."], "structure": {"cell": {"a": 4.082, "b": 9.998, "c": 6.574}, "sites": [["Ho", "4c", 0, 0.0718, 0.25], ["Ni", "4c", 0, 0.7905, 0.25], ["Ga", "8f", 0, 0.3548, 0.0542]], "relaxed_in": "r²SCAN", "starting_structure": "a calculated one from the Materials Project"}, "values": {"plasma_frequency_eV": 4.03, "rms_fermi_velocity_1e5_m_per_s": 5.33, "resistivity_times_mean_free_path_1e-16_ohm_m2": 17.1, "lowest_plasma_frequency_eV": 3.24, "highest_plasma_frequency_eV": 4.86, "resistivity_times_mean_free_path_along_best_axis_1e-16_ohm_m2": 11.8, "resistivity_times_mean_free_path_along_worst_axis_1e-16_ohm_m2": 23.3}, "ground_state": {"method": "r²SCAN", "program": "our DFT code", "energy_above_hull_meV_per_atom": 0, "magnetic_order_without_4f_moments": "none"}, "notes_on_the_results": {"notes": ["The plasma frequency is 4.86 eV along a, 3.84 along b and 3.24 along c, with a root mean square of 4.03. On their own k-mesh, these sums have 0.37 states per eV and atom at the Fermi level.", "The resistivity times λ is 11.8 × 10⁻¹⁶ Ω m² along a, 20.8 along b and 23.3 along c, with a harmonic mean of 17.1."]}, "run_times": {"this_property": ["Our DFT code, r²SCAN single point with band energies (8 atoms, 320 k-points, bands at 108 k-points): 31 s on 4 vCPUs (Intel Xeon).", "Our DFT code, r²SCAN single point with band energies, 4 runs (8 atoms, 320 k-points): from 9 s (bands at 320 k-points) to 17 s (bands at 684 k-points) on 16 vCPUs (AMD EPYC), summing to 47 s.", "BoltzTraP2, band interpolation and Boltzmann transport, 3 runs (8 atoms, 5 bands): from 5 s (108 irreducible k-points) to 6 s (684 irreducible k-points) on 4 vCPUs (AMD EPYC), summing to 16 s.", "Together these used 16 vCPU-minutes."]}}